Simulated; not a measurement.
{"formula": "LaIr3Pd2", "space_group": "P6/mmm", "property": "relaxed structure and formation energy", "method": {"name": "r²SCAN", "program": "our DFT code", "known_error": "On alloys and other crystals with few anions or none in our tests, it missed measured formation enthalpies by 0.05 eV per atom and volumes by 1.5% on average. Its competing phases and elements may have used any of our builds. Put on one zero, their energies agreed within 0.13 meV per atom in nine of ten, but about one magnetic run in fifty ended in another state."}, "notes": ["A learned potential took the relaxation's first steps, and DFT finished it. No distortion of lower symmetry was looked for, except any that an order of spins or orbitals brings, so the crystal may be unstable against one.", "The values with spin–orbit coupling rest on a further run, with no atom moved. All the others leave it out. In our tests on six compounds, our DFT code and VASP differed by 0.01 eV per atom on average in the coupling's effect on the formation energy.", "The hull is built from a list of measured and predicted phases of these elements, in the same method. Most of those were relaxed by a learned potential and then loosely by DFT, which in a few left the potential's cell as it was.", "In our tests the cohesive energies of 22 transition metals missed by 0.4 eV per atom on average, and a compound carries its elements' errors in proportion.", "The states at the Fermi level are averaged over about 0.1 eV.", "The formation energy is relative to double hcp La, fcc Ir and fcc Pd (ferromagnetic in r²SCAN, unlike the real metal; the moments lower that metal by about 10 meV per Pd atom).", "Our list of phases has no other structure of this formula, so none was compared."], "structure": {"cell": {"a": 5.308, "c": 4.388}, "sites": [["La", "1a", 0, 0, 0], ["Ir", "3g", 0.5, 0, 0.5], ["Pd", "2c", "1/3", "2/3", 0]], "relaxed_in": "r²SCAN", "before_relaxation": {"source": "a calculated one from the Alexandria database", "space_group": "P6/mmm", "cell": {"a": 5.337, "c": 4.428}, "sites": [["La", "1a", 0, 0, 0], ["Ir", "3g", 0.5, 0, 0.5], ["Pd", "2c", "1/3", "2/3", 0]]}}, "values": {"formation_energy_eV_per_atom": -0.439, "energy_above_hull_meV_per_atom": 56, "cohesive_energy_eV_per_atom": 6.02, "band_gap_eV": 0.0, "states_at_fermi_level_per_eV_per_atom": 0.77, "unenhanced_sommerfeld_coefficient_mJ_per_K2_per_mol_of_atoms": 1.82, "density_g_per_cm3": 14.4, "volume_Å3_per_atom": 17.84, "magnetic_order": "none", "formation_energy_with_spin_orbit_eV_per_atom": -0.451, "band_gap_with_spin_orbit_eV": 0.0, "states_at_fermi_level_with_spin_orbit_per_eV_per_atom": 0.77, "dimensions_of_bonding": 3, "is_polar": false, "nearest_neighbours_Å": {"Ir–Ir": 2.65, "Ir–Pd": 2.68, "La–Pd": 3.06}, "neighbours": {"La": "6 Pd at 3.06 Å and 12 Ir at 3.44 Å", "Ir": "4 Ir at 2.65 Å, 4 Pd at 2.68 Å and 4 La at 3.44 Å [icosahedron]", "Pd": "6 Ir at 2.68 Å, 3 La at 3.06 Å and 3 Pd at 3.06 Å"}, "lowest_mixture_of_other_formulas": [{"formula": "LaPd3", "space_group": "Pm-3m", "share_of_atoms": 0.444, "formation_energy_eV_per_atom": -0.82, "structure_is_from": "the Materials Project"}, {"formula": "Ir", "share_of_atoms": 0.389}, {"formula": "LaIr2", "space_group": "Fd-3m", "share_of_atoms": 0.167, "formation_energy_eV_per_atom": -0.781, "structure_is_from": "the Materials Project"}], "energy_above_that_mixture_meV_per_atom": 56}, "notes_on_the_results": {"notes": ["No lower state came from starting with parallel or opposed spins."]}, "run_times": {"relaxation_and_ground_state": ["The learned potential PET-MAD, first guess at the structure, which DFT may not use (6 atoms): 13 s on 4 vCPUs (AMD EPYC).", "Our DFT code, r²SCAN single point, 11 runs: from 7 s (6 atoms, 392 k-points, light settings) to 64 s (12 atoms, 192 k-points, spin-polarised, light settings) on 4 vCPUs (AMD EPYC), summing to 3.7 min.", "Our DFT code, r²SCAN single point (12 atoms, 196 k-points, spin-polarised, light settings): 14 s on 16 vCPUs (AMD EPYC).", "Our DFT code, r²SCAN relaxation (6 atoms, 441 k-points, 4 steps): 16 s on 4 vCPUs (AMD EPYC).", "Our DFT code, r²SCAN single point with band energies (6 atoms, 576 k-points, bands at 182 k-points): 16 s on 4 vCPUs (AMD EPYC).", "Our DFT code, r²SCAN single point with density of states (6 atoms, 252 k-points, 2,016-point k-mesh for the density of states): 10 s on 4 vCPUs (AMD EPYC).", "Our DFT code, r²SCAN+SOC single point with density of states (6 atoms, 252 k-points, 2,016-point k-mesh for the density of states): 18 s on 16 vCPUs (AMD EPYC).", "Together these used 27 vCPU-minutes."]}}